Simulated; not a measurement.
{"series": "Hyperfine couplings: pairs of H in oxygen vacancies in amorphous In–Ga–Zn oxide (In:Ga:Zn = 1:1:2)", "what_changes": "the site", "about": "These values are gathered from the members' own records, and the series may have further members that aren't given here. A pair of members is compared in the methods that have both. The methods disagree on it if two put it in opposite orders, each by more than any stated margin, and it's otherwise too close to tell if one is within that margin. Signs are counted likewise. A percentage is null where the mean size is within the margin. Agreement between methods doesn't show that they're right.", "quantities": [{"quantity": "¹H's isotropic coupling at an H that isn't a hydroxyl's at charge +1 (with one electron trapped on metals), in MHz", "methods_and_checks": ["Plane-wave PAW DFT in VASP 6.6.1, with the potentials In_d, Ga_d_GW, Zn, O and H, at 450 eV, in a periodic amorphous cell of about 72 metal atoms, made self-consistent at the one k-point (¼, ¼, ¼). Each run begins with a rough one in PBEsol, which in a charged cell gives a BRMIX warning, as it starts from neutral atoms. Every run is a single point at a structure that r²SCAN relaxed in our DFT code, in a cell that a learned potential had quenched. A defect's structure is a minimum from a search about one site. It needn't be the lowest there, nor its charge the stable one. The cell has one defect for about 100 O, and a uniform background cancels any charge. Its O are matched to the perfect film's by the least movement, which also names any vacant site, and a distance from the defect is from the nearest of that site and its H. r²SCAN and LAK are meta-GGAs, and HSE06 is a screened hybrid. A hyperfine coupling, as ESR or ENDOR sees it, is between the cell's one unpaired electron and a nucleus, with the atoms at rest, scalar relativity and no spin–orbit coupling. It has an isotropic (Fermi contact) part and a dipolar one, and its principal values include both. The core's polarisation is included for O, and left out for the metals. The nuclear g-factors are 5.586 for ¹H, −0.758 for ¹⁷O, 1.231 for ¹¹⁵In, 1.344 for ⁶⁹Ga and 0.350 for ⁶⁷Zn, from PySCF's table. An atom's spin is that within its own sphere, so the atoms' spins add up to less than one, and H's small sphere holds only about 37% of a neutral H atom's. The spread is the share of the atoms over which the spin lies, by the participation ratio of their spins' sizes. The pattern's standard deviation is that in field of all the ESR lines together, resolved splittings included, from the couplings of all the cell's In, Ga and H, taken as those isotopes, over all directions, at a g of 2 and in a much greater field. It isn't one line's width, and where one nucleus gives most of it, ESR may see separate lines. In, Ga and Zn count as bonded to O within 2.65, 2.35 and 2.5 Å, and to H within 2.45, 2.2 and 2.25, and H to O within 1.3. Such a form is almost never the stable one, and many sites have none. Of about 2,100, 99% lay over the mean of the two neighbouring charges in HSE06, and a neutral H atom by 1.7 to 3.2 eV. In eight small radicals in r²SCAN, each element's largest principal values were on average within 3% of those of PySCF with all electrons. In another, whose spin lies in a p orbital of O, r²SCAN's isotropic part there was 50% too large, and HSE06's 4%. At a Zn with spin in its d shell, the core's term that is left out can exceed the isotropic coupling. In six defects' cells in r²SCAN, four k-points moved the largest isotropic coupling by at most 3%, though in three the gap closed, so a larger cell, which wasn't tried, might not hold the electron so. LAK's and HSE06's values are at r²SCAN's structure, and would differ at their own. No second code has repeated a film. Against the largest principal values at ten nuclei, of interstitial Zn in ZnSe, H in CaF₂, muonium in MgO and the radicals ZnH, GaO and InO, HSE06's median miss was 5%, with eight within 30%, which passes our bars of 15% and three quarters. r²SCAN's was 5%, and LAK's 6%. But the only Ga and In among them, in GaO and InO, were 46 and 68% too small in HSE06, 30 and 44% in r²SCAN, and 10 and 12% in LAK. We found no measured coupling of a vacancy, or in a film."], "members": [{"member": "cell 3, site 109, H 161 (In)", "note": "Its form is shallow in r²SCAN, and may ionise in a larger cell.", "r²SCAN": -20.0, "LAK": -26.0, "HSE06": -22.0}, {"member": "cell 3, site 109, H 162 (InZn)", "note": "Its form is shallow in r²SCAN, and may ionise in a larger cell.", "r²SCAN": 135.0, "LAK": 150.0, "HSE06": 133.0}], "agreement": {"margin": 10.0, "all methods": {"on_each_member's_sign": {"agree": 2, "disagree": 0}, "on_each_pair's_order": {"agree": 1, "disagree": 0}}, "LAK against r²SCAN": {"on_each_member's_sign": {"agree": 2, "disagree": 0}, "on_each_pair's_order": {"agree": 1, "disagree": 0}, "mean_difference": 4.5, "mean_absolute_difference_as_percent_of_the_mean_size": 13.5, "mean_absolute_difference_in_changes_between_members_as_percent_of_their_mean_size": 13.5}, "HSE06 against r²SCAN": {"on_each_member's_sign": {"agree": 2, "disagree": 0}, "on_each_pair's_order": {"agree": 1, "disagree": 0}, "mean_difference": -2.0, "mean_absolute_difference_as_percent_of_the_mean_size": 2.6, "mean_absolute_difference_in_changes_between_members_as_percent_of_their_mean_size": 0.0}}}, {"quantity": "the standard deviation of the whole ESR pattern at charge +1 (with a neutral H atom or a hole on O), in mT", "methods_and_checks": ["Plane-wave PAW DFT in VASP 6.6.1, with the potentials In_d, Ga_d_GW, Zn, O and H, at 450 eV, in a periodic amorphous cell of about 72 metal atoms, made self-consistent at the one k-point (¼, ¼, ¼). Each run begins with a rough one in PBEsol, which in a charged cell gives a BRMIX warning, as it starts from neutral atoms. Every run is a single point at a structure that r²SCAN relaxed in our DFT code, in a cell that a learned potential had quenched. A defect's structure is a minimum from a search about one site. It needn't be the lowest there, nor its charge the stable one. The cell has one defect for about 100 O, and a uniform background cancels any charge. Its O are matched to the perfect film's by the least movement, which also names any vacant site, and a distance from the defect is from the nearest of that site and its H. r²SCAN and LAK are meta-GGAs, and HSE06 is a screened hybrid. A hyperfine coupling, as ESR or ENDOR sees it, is between the cell's one unpaired electron and a nucleus, with the atoms at rest, scalar relativity and no spin–orbit coupling. It has an isotropic (Fermi contact) part and a dipolar one, and its principal values include both. The core's polarisation is included for O, and left out for the metals. The nuclear g-factors are 5.586 for ¹H, −0.758 for ¹⁷O, 1.231 for ¹¹⁵In, 1.344 for ⁶⁹Ga and 0.350 for ⁶⁷Zn, from PySCF's table. An atom's spin is that within its own sphere, so the atoms' spins add up to less than one, and H's small sphere holds only about 37% of a neutral H atom's. The spread is the share of the atoms over which the spin lies, by the participation ratio of their spins' sizes. The pattern's standard deviation is that in field of all the ESR lines together, resolved splittings included, from the couplings of all the cell's In, Ga and H, taken as those isotopes, over all directions, at a g of 2 and in a much greater field. It isn't one line's width, and where one nucleus gives most of it, ESR may see separate lines. In, Ga and Zn count as bonded to O within 2.65, 2.35 and 2.5 Å, and to H within 2.45, 2.2 and 2.25, and H to O within 1.3. Such a form is almost never the stable one, and many sites have none. Of about 2,100, 99% lay over the mean of the two neighbouring charges in HSE06, and a neutral H atom by 1.7 to 3.2 eV. In eight small radicals in r²SCAN, each element's largest principal values were on average within 3% of those of PySCF with all electrons. In another, whose spin lies in a p orbital of O, r²SCAN's isotropic part there was 50% too large, and HSE06's 4%. At a Zn with spin in its d shell, the core's term that is left out can exceed the isotropic coupling. In six defects' cells in r²SCAN, four k-points moved the largest isotropic coupling by at most 3%, though in three the gap closed, so a larger cell, which wasn't tried, might not hold the electron so. LAK's and HSE06's values are at r²SCAN's structure, and would differ at their own. No second code has repeated a film. Against the largest principal values at ten nuclei, of interstitial Zn in ZnSe, H in CaF₂, muonium in MgO and the radicals ZnH, GaO and InO, HSE06's median miss was 5%, with eight within 30%, which passes our bars of 15% and three quarters. r²SCAN's was 5%, and LAK's 6%. But the only Ga and In among them, in GaO and InO, were 46 and 68% too small in HSE06, 30 and 44% in r²SCAN, and 10 and 12% in LAK. We found no measured coupling of a vacancy, or in a film."], "members": [{"member": "cell 6, site 116", "r²SCAN": 30.4, "LAK": 30.5, "HSE06": 29.0}, {"member": "cell 7, site 108", "note": "Its form relaxes to another structure in HSE06.", "r²SCAN": 13.1, "LAK": 13.1, "HSE06": 15.8}], "agreement": {"margin": 1.0, "all methods": {"on_each_member's_sign": {"agree": 2, "disagree": 0}, "on_each_pair's_order": {"agree": 1, "disagree": 0}}, "LAK against r²SCAN": {"on_each_member's_sign": {"agree": 2, "disagree": 0}, "on_each_pair's_order": {"agree": 1, "disagree": 0}, "mean_difference": 0.05, "mean_absolute_difference_as_percent_of_the_mean_size": 0.2, "mean_absolute_difference_in_changes_between_members_as_percent_of_their_mean_size": 0.6}, "HSE06 against r²SCAN": {"on_each_member's_sign": {"agree": 2, "disagree": 0}, "on_each_pair's_order": {"agree": 1, "disagree": 0}, "mean_difference": 0.65, "mean_absolute_difference_as_percent_of_the_mean_size": 9.4, "mean_absolute_difference_in_changes_between_members_as_percent_of_their_mean_size": 23.7}}}, {"quantity": "¹H's isotropic coupling at an H that isn't a hydroxyl's at charge +1 (with a neutral H atom or a hole on O), in MHz", "methods_and_checks": ["Plane-wave PAW DFT in VASP 6.6.1, with the potentials In_d, Ga_d_GW, Zn, O and H, at 450 eV, in a periodic amorphous cell of about 72 metal atoms, made self-consistent at the one k-point (¼, ¼, ¼). Each run begins with a rough one in PBEsol, which in a charged cell gives a BRMIX warning, as it starts from neutral atoms. Every run is a single point at a structure that r²SCAN relaxed in our DFT code, in a cell that a learned potential had quenched. A defect's structure is a minimum from a search about one site. It needn't be the lowest there, nor its charge the stable one. The cell has one defect for about 100 O, and a uniform background cancels any charge. Its O are matched to the perfect film's by the least movement, which also names any vacant site, and a distance from the defect is from the nearest of that site and its H. r²SCAN and LAK are meta-GGAs, and HSE06 is a screened hybrid. A hyperfine coupling, as ESR or ENDOR sees it, is between the cell's one unpaired electron and a nucleus, with the atoms at rest, scalar relativity and no spin–orbit coupling. It has an isotropic (Fermi contact) part and a dipolar one, and its principal values include both. The core's polarisation is included for O, and left out for the metals. The nuclear g-factors are 5.586 for ¹H, −0.758 for ¹⁷O, 1.231 for ¹¹⁵In, 1.344 for ⁶⁹Ga and 0.350 for ⁶⁷Zn, from PySCF's table. An atom's spin is that within its own sphere, so the atoms' spins add up to less than one, and H's small sphere holds only about 37% of a neutral H atom's. The spread is the share of the atoms over which the spin lies, by the participation ratio of their spins' sizes. The pattern's standard deviation is that in field of all the ESR lines together, resolved splittings included, from the couplings of all the cell's In, Ga and H, taken as those isotopes, over all directions, at a g of 2 and in a much greater field. It isn't one line's width, and where one nucleus gives most of it, ESR may see separate lines. In, Ga and Zn count as bonded to O within 2.65, 2.35 and 2.5 Å, and to H within 2.45, 2.2 and 2.25, and H to O within 1.3. Such a form is almost never the stable one, and many sites have none. Of about 2,100, 99% lay over the mean of the two neighbouring charges in HSE06, and a neutral H atom by 1.7 to 3.2 eV. In eight small radicals in r²SCAN, each element's largest principal values were on average within 3% of those of PySCF with all electrons. In another, whose spin lies in a p orbital of O, r²SCAN's isotropic part there was 50% too large, and HSE06's 4%. At a Zn with spin in its d shell, the core's term that is left out can exceed the isotropic coupling. In six defects' cells in r²SCAN, four k-points moved the largest isotropic coupling by at most 3%, though in three the gap closed, so a larger cell, which wasn't tried, might not hold the electron so. LAK's and HSE06's values are at r²SCAN's structure, and would differ at their own. No second code has repeated a film. Against the largest principal values at ten nuclei, of interstitial Zn in ZnSe, H in CaF₂, muonium in MgO and the radicals ZnH, GaO and InO, HSE06's median miss was 5%, with eight within 30%, which passes our bars of 15% and three quarters. r²SCAN's was 5%, and LAK's 6%. But the only Ga and In among them, in GaO and InO, were 46 and 68% too small in HSE06, 30 and 44% in r²SCAN, and 10 and 12% in LAK. We found no measured coupling of a vacancy, or in a film."], "members": [{"member": "cell 6, site 116, H 161 (Zn2)", "r²SCAN": 364.0, "LAK": 350.0, "HSE06": 456.0}, {"member": "cell 6, site 116, H 162 (InZn)", "r²SCAN": 314.0, "LAK": 310.0, "HSE06": 366.0}, {"member": "cell 7, site 108, H 161 (Zn2)", "note": "Its form relaxes to another structure in HSE06.", "r²SCAN": 668.0, "LAK": 644.0, "HSE06": 842.0}, {"member": "cell 7, site 108, H 162 (GaZn)", "note": "Its form relaxes to another structure in HSE06.", "r²SCAN": 78.0, "LAK": 74.0, "HSE06": 85.0}], "agreement": {"margin": 10.0, "all methods": {"on_each_member's_sign": {"agree": 4, "disagree": 0}, "on_each_pair's_order": {"agree": 6, "disagree": 0}}, "LAK against r²SCAN": {"on_each_member's_sign": {"agree": 4, "disagree": 0}, "on_each_pair's_order": {"agree": 6, "disagree": 0}, "mean_difference": -11.5, "mean_absolute_difference_as_percent_of_the_mean_size": 3.2, "mean_absolute_difference_in_changes_between_members_as_percent_of_their_mean_size": 3.8}, "HSE06 against r²SCAN": {"on_each_member's_sign": {"agree": 4, "disagree": 0}, "on_each_pair's_order": {"agree": 6, "disagree": 0}, "mean_difference": 81.2, "mean_absolute_difference_as_percent_of_the_mean_size": 22.8, "mean_absolute_difference_in_changes_between_members_as_percent_of_their_mean_size": 29.7}}}, {"quantity": "⁶⁷Zn's isotropic coupling at the metal with the most spin at charge +1 (with a neutral H atom or a hole on O), in MHz", "methods_and_checks": ["Plane-wave PAW DFT in VASP 6.6.1, with the potentials In_d, Ga_d_GW, Zn, O and H, at 450 eV, in a periodic amorphous cell of about 72 metal atoms, made self-consistent at the one k-point (¼, ¼, ¼). Each run begins with a rough one in PBEsol, which in a charged cell gives a BRMIX warning, as it starts from neutral atoms. Every run is a single point at a structure that r²SCAN relaxed in our DFT code, in a cell that a learned potential had quenched. A defect's structure is a minimum from a search about one site. It needn't be the lowest there, nor its charge the stable one. The cell has one defect for about 100 O, and a uniform background cancels any charge. Its O are matched to the perfect film's by the least movement, which also names any vacant site, and a distance from the defect is from the nearest of that site and its H. r²SCAN and LAK are meta-GGAs, and HSE06 is a screened hybrid. A hyperfine coupling, as ESR or ENDOR sees it, is between the cell's one unpaired electron and a nucleus, with the atoms at rest, scalar relativity and no spin–orbit coupling. It has an isotropic (Fermi contact) part and a dipolar one, and its principal values include both. The core's polarisation is included for O, and left out for the metals. The nuclear g-factors are 5.586 for ¹H, −0.758 for ¹⁷O, 1.231 for ¹¹⁵In, 1.344 for ⁶⁹Ga and 0.350 for ⁶⁷Zn, from PySCF's table. An atom's spin is that within its own sphere, so the atoms' spins add up to less than one, and H's small sphere holds only about 37% of a neutral H atom's. The spread is the share of the atoms over which the spin lies, by the participation ratio of their spins' sizes. The pattern's standard deviation is that in field of all the ESR lines together, resolved splittings included, from the couplings of all the cell's In, Ga and H, taken as those isotopes, over all directions, at a g of 2 and in a much greater field. It isn't one line's width, and where one nucleus gives most of it, ESR may see separate lines. In, Ga and Zn count as bonded to O within 2.65, 2.35 and 2.5 Å, and to H within 2.45, 2.2 and 2.25, and H to O within 1.3. Such a form is almost never the stable one, and many sites have none. Of about 2,100, 99% lay over the mean of the two neighbouring charges in HSE06, and a neutral H atom by 1.7 to 3.2 eV. In eight small radicals in r²SCAN, each element's largest principal values were on average within 3% of those of PySCF with all electrons. In another, whose spin lies in a p orbital of O, r²SCAN's isotropic part there was 50% too large, and HSE06's 4%. At a Zn with spin in its d shell, the core's term that is left out can exceed the isotropic coupling. In six defects' cells in r²SCAN, four k-points moved the largest isotropic coupling by at most 3%, though in three the gap closed, so a larger cell, which wasn't tried, might not hold the electron so. LAK's and HSE06's values are at r²SCAN's structure, and would differ at their own. No second code has repeated a film. Against the largest principal values at ten nuclei, of interstitial Zn in ZnSe, H in CaF₂, muonium in MgO and the radicals ZnH, GaO and InO, HSE06's median miss was 5%, with eight within 30%, which passes our bars of 15% and three quarters. r²SCAN's was 5%, and LAK's 6%. But the only Ga and In among them, in GaO and InO, were 46 and 68% too small in HSE06, 30 and 44% in r²SCAN, and 10 and 12% in LAK. We found no measured coupling of a vacancy, or in a film."], "members": [{"member": "cell 6, site 116, Zn 38 (3 O and 2 H)", "r²SCAN": -59.0, "LAK": -58.0, "HSE06": -74.0}, {"member": "cell 7, site 108, Zn 58 (3 O and 1 H)", "note": "Its form relaxes to another structure in HSE06.", "r²SCAN": -5.0, "LAK": -7.0, "HSE06": -10.0}], "agreement": {"margin": 10.0, "all methods": {"on_each_member's_sign": {"agree": 1, "disagree": 0, "too_close_to_tell": 1}, "on_each_pair's_order": {"agree": 1, "disagree": 0}}, "LAK against r²SCAN": {"on_each_member's_sign": {"agree": 1, "disagree": 0, "too_close_to_tell": 1}, "on_each_pair's_order": {"agree": 1, "disagree": 0}, "mean_difference": -0.5, "mean_absolute_difference_as_percent_of_the_mean_size": 4.7, "mean_absolute_difference_in_changes_between_members_as_percent_of_their_mean_size": 5.6}, "HSE06 against r²SCAN": {"on_each_member's_sign": {"agree": 1, "disagree": 0, "too_close_to_tell": 1}, "on_each_pair's_order": {"agree": 1, "disagree": 0}, "mean_difference": -10.0, "mean_absolute_difference_as_percent_of_the_mean_size": 31.2, "mean_absolute_difference_in_changes_between_members_as_percent_of_their_mean_size": 18.5}}}]}